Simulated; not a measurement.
{"formula": "C5H4O4", "space_group": "Cmcm", "property": "Bader charges", "method": {"name": "r²SCAN+rVV10, with Bader's analysis of the density", "program": "our DFT code", "known_error": "In our tests on over 100 crystals, our DFT code's and VASP's mean charges of an element differed by 0.01 e in the median, and by about 0.3 e at most, in perchlorates, where our DFT code's match a calculation with all the electrons."}, "notes": ["Sites are numbered by element in the order of the structure's list, and are given only where an element's atoms differ by 0.05 e or more.", "A Bader charge is not an oxidation state: in a salt it's usually smaller, and in an alloy it also counts how the atoms share the space.", "Our own script averages the atoms' charges, and gives any maximum of the density on a bond between two like atoms of a non-metal or metalloid to those atoms.", "The remaining notes are on the crystal's structure and ground state.", "In a crystal of molecules, the gap in r²SCAN+rVV10 was typically 35 to 45% narrower than by G₀W₀ in our tests."], "values": {"mean_charges_e": {"C": 0.61, "H": 0.13, "O": -0.89}, "charges_of_unlike_sites_e": {"C1": -0.05, "C2": -0.03, "C3": 1.57, "O1": -0.57, "O2": -1.2}, "mean_basin_volumes_Å3": {"C": 7.6, "H": 5.8, "O": 16.2}}, "structure": {"cell": {"a": 9.673, "b": 8.931, "c": 5.89}, "sites": [["C", "4c", 0, 0.1846, 0.25], ["C", "8f", 0, 0.3357, 0.126], ["C", "8g", 0.1209, 0.0881, 0.25], ["H", "16h", 0.0955, 0.3582, 0.0364], ["O", "8g", 0.076, 0.9406, 0.25], ["O", "8g", 0.2428, 0.1114, 0.25]], "relaxed_in": "r²SCAN+rVV10", "starting_structure": "a measured one from the Crystallography Open Database"}, "ground_state": {"method": "r²SCAN+rVV10", "program": "our DFT code", "energy_above_hull_meV_per_atom": 450, "magnetic_order": "none"}, "notes_on_the_results": {"notes": ["The remaining notes are on the crystal's structure and ground state.", "Its volume ends 6% smaller than in the measured structure from which it began. The calculation leaves out thermal and zero-point expansion."]}, "run_times": {"this_property": ["Our DFT code, r²SCAN+rVV10 single point with Bader charges (26 atoms, 180 k-points): 10 s on 16 vCPUs (AMD EPYC)."]}}